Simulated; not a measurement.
{"formula": "BaBi2SnS6", "space_group": "R3", "property": "Mössbauer parameters", "of": {"nucleus": "119Sn"}, "method": {"name": "r²SCAN+rVV10", "program": "dft", "known_error": "In our tests its isomer shifts missed 27 measured ones by 0.12 mm/s on average, and its splittings were typically a quarter off, and too large for tin(II)."}, "notes": ["The parameters are for atoms at rest. Velocities are for the γ ray of 23.87 keV. The splitting has the sign of eQVzz, for the excited level's tabulated quadrupole moment Q of −132 mb (Stone, IAEA, INDC(NDS)-0833, 2021).", "The isomer shift is against CaSnO₃ or SnO₂, from the density at the nucleus by a straight line that is fitted to the measured shifts of 27 sites. How well it ranks similar crystals hasn't been tested.", "Spin–orbit coupling is left out, which can move the gradients at and beside Bi and Sn. In our tests it moved some heavy elements' by next to nothing, and Bi's in Bi₂Se₃ by over half.", "The remaining notes are on the crystal's structure and ground state.", "Without spin–orbit coupling, the gap in r²SCAN+rVV10 of a compound of Pb, Bi or Po can be far wider than the real one, as it is in PbTe and Bi₂Te₃.", "With spin–orbit coupling a gap in r²SCAN+rVV10 is usually too narrow, so it needn't be nearer the real one than the gap without."], "values": {"sites": {"Sn": {"isomer_shift_mm_per_s": 1.14, "quadrupole_splitting_mm_per_s": 0.05, "Vzz_1e21_V_per_m2": -0.65, "asymmetry": 0, "Vzz_axis": "along c"}}}, "structure": {"cell": {"a": 7.082, "c": 18.831}, "sites": [["Ba", "3a", 0, 0, 0], ["Bi", "3a", 0, 0, 0.2113], ["Bi", "3a", 0, 0, 0.7272], ["Sn", "3a", 0, 0, 0.5274], ["S", "9b", 0.0311, 0.3449, 0.1231], ["S", "9b", 0.0894, 0.7219, 0.2843]], "relaxed_in": "r²SCAN+rVV10", "starting_structure": "a calculated one from the Alexandria database"}, "ground_state": {"method": "r²SCAN+rVV10", "program": "dft", "energy_above_hull_meV_per_atom": 112, "magnetic_order": "none"}, "notes_on_the_results": {"notes": ["By Löwdin's projections, Sn's valence shell holds 1.18 s and 1.95 p electrons, of which the p orbital along the axis of Vzz holds 0.65 electrons, and the two across it 0.65 each on average. These counts move charge from anions to cations, so they compare only between sites with like neighbours, and to about 0.03 electron. In our tests an imbalance of under 0.2 electron followed the gradient poorly. In a few test crystals an s electron was worth about +3.6 mm/s of shift, and a p electron −0.4."]}, "run_times": {"this_property": ["r²SCAN+rVV10 single point with electric field gradients (10 atoms, 162 k-points): 41 s on 4 vCPUs (AMD EPYC).", "r²SCAN+rVV10 single point (10 atoms, 162 k-points): 44 s on 4 vCPUs (AMD EPYC).", "Together these used 5.7 vCPU-minutes."]}}